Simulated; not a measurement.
{"formula": "AgInS2", "space_group": "Pna2_1", "property": "point defect", "of": {"defect": "Tb on Ag's site"}, "method": {"name": "r²SCAN supercell at one k-point, searched from several starting structures in PBEsol, corrected for its size, and set against HSE06's band edges, with the 4f electrons of Tb held in the core, as many as Tb³⁺ has", "program": "VASP 6.6.1, with our DFT code for the band edges and the permittivity, and pydefect 0.10.1 for the correction", "known_error": "This sort of defect wasn't checked systematically, but donors' levels deeper than 0.1 eV were 0.4 eV from measured ones on average, and anion vacancies' 0.6 eV; any level at which the 4f shell of Tb gains or loses an electron is missing, and so is any charge that needs one; formation energies were 0.5 eV off for Schottky and Frenkel pairs, nearly all in halides, and a like calculation of neutral oxygen vacancies was 0.8 eV off."}, "notes": ["Charges from +2 to 0 were calculated, in a supercell of 48 atoms whose images lie 9.8 Å apart. There, at one mean-value k-point, away from Γ, VASP relaxed nine defect structures with PBEsol, and then, with r²SCAN, the best at each charge that the defect held. A relaxation stops, often at its first step in the second functional, once it is predicted to gain under 4 meV more in the first or 8 meV in the second, and that gain is counted. One that runs out of steps may have up to 50 meV left. The size correction (after Kumagai and Oba) uses a static permittivity of 9.1 to 9.7 by axis.", "Only the nearest neighbours are listed, so longer bonds may be left out.", "The remaining notes are on the crystal's structure and ground state.", "r²SCAN puts Cu's and Ag's filled d levels too high, so such a compound's gap is typically 0.6 to 1.1 eV too narrow, and can close."], "caution": "Some of these results are doubtful; see the notes after them.", "values": {"host_band_gap_eV": 1.6, "stable_charges": [2, 1, 0], "further_charges_may_be_stable": true, "transition_levels": [{"charges": "+2/+1", "above_valence_band_eV": 1.51, "below_conduction_band_eV": 0.1, "kind": "shallow donor"}, {"charges": "+1/0", "above_valence_band_eV": 1.58, "below_conduction_band_eV": 0.02, "kind": "shallow donor"}], "formation_energy_with_fermi_level_at_valence_band_top_eV": {"+2": -0.5, "+1": 1.01, "0": 2.59}, "formation_energy_with_fermi_level_in_mid_gap_eV": 1.11, "growth_for_these_energies": {"favours_the_defect": "most", "chemical_potentials_from_elements_at_0_K_eV": {"Tb": -5.0, "Ag": 0.0}, "in_equilibrium_with": ["elemental Ag", "solid AgIn₅S₈ from the Materials Project", "solid Tb₂S₃ from the Materials Project"]}}, "structure": {"cell": {"a": 7.049, "b": 8.297, "c": 6.744}, "sites": [["Ag", "4a", 0.0883, 0.124, 0], ["In", "4a", 0.0771, 0.6258, -0.0046], ["S", "4a", 0.0719, 0.6217, 0.3637], ["S", "4a", 0.0892, 0.1285, 0.3786]], "relaxed_in": "r²SCAN", "starting_structure": "a measured one from the Crystallography Open Database"}, "ground_state": {"method": "r²SCAN", "program": "our DFT code", "energy_above_hull_meV_per_atom": 0, "magnetic_order": "none"}, "notes_on_the_results": {"notes": ["Aligned by the mean electrostatic potential, HSE06's valence-band top lies 0.47 eV below r²SCAN's, and its conduction-band bottom 0.18 eV above r²SCAN's, whose gap is 0.96 eV with the supercell's settings. Unless it is said below, a deep level stays put while those edges move, so its depth changes by that edge's shift.", "The level (+2/+1) is shallow: no deeper state of its electron was found by a search that began in PBEsol, and a hydrogen-like model with a calculated band mass of 0.16 free-electron masses binds it by roughly 0.096 eV. The level (+1/0) is shallow: no deeper state of its electron was found by a search that began in PBEsol, and a hydrogen-like model with a calculated band mass of 0.16 free-electron masses binds it by roughly 0.024 eV.", "At a charge of +2, it has 4 S at 2.61 to 2.63 Å, where Ag had 4 S at 2.56 Å.", "At a charge of 0 it or the atoms near it can rearrange, but the best such structure that was found misses being stable by 0.26 eV where it comes nearest: it has 4 S at 2.53 to 2.73 Å, where Ag had 4 S at 2.56 Å, and lies 0.4 Å off the site, and one S atom has moved 0.9 Å off its site.", "The 4f electrons of Tb are held in the core, so any band edge, level or trapping that they would bring is left out. No run was made at a negative charge, since the search stops where PBEsol shows no level of the defect's own for more electrons, so such a state isn't ruled out.", "With the Fermi level less than 0.25 eV above the valence-band top its energy is below zero, so it would form until it had pushed the Fermi level back.", "Another form of this crystal is 1 meV per atom lower, so this one may be unstable to a distortion that this supercell can't hold."]}, "run_times": {"this_property": ["Our DFT code, r²SCAN single point (16 atoms, 36 k-points): 14 s on 4 vCPUs (AMD EPYC).", "Our DFT code, HSE06 single point (16 atoms, 54 k-points): 3.7 min on 16 vCPUs (AMD EPYC).", "Our DFT code, r²SCAN single point with band energies (16 atoms, 54 k-points, bands at 4 k-points): 22 s on 4 vCPUs (AMD EPYC).", "Our DFT code, r²SCAN DFPT Γ-point phonons, permittivity and Born charges with their ground state (16 atoms, 72 k-points, 294-point k-mesh for the density and further k-points of its own for the field's response): 3.9 min on 16 vCPUs (AMD EPYC).", "pydefect, finite-size charge corrections, 13 runs: 2 to 4 s each on 4 vCPUs (AMD EPYC), summing to 35 s.", "Its runs, timed or not, include those on the perfect crystal, and any on an element, but not those behind its hull of competing phases."]}}